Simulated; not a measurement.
{"formula": "C12H8FN2O2V", "space_group": "P-1", "property": "band gap", "method": {"name": "HSE06, without phonons or spin–orbit coupling, but for the values that name the coupling", "program": "dft", "known_error": ""}, "notes": ["Coordinates of k are in the reciprocal axes of the conventional cell."], "values": {"band_gap_eV": 3.46, "gap_type": "indirect", "valence_top_at": "zone-boundary point k = (0.5, 0, −0.5)", "conduction_bottom_at": "Γ", "least_direct_gap_eV": 3.56, "least_direct_gap_at": "zone-boundary point k = (0.5, 0, −0.5)", "band_gap_with_spin_orbit_eV": 3.46}, "structure": {"cell": {"a": 7.756, "b": 8.356, "c": 9.115, "alpha": 113.25, "beta": 102.81, "gamma": 98.71}, "sites": [["N", "2i", 0.1813, 0.1974, 0.3822], ["N", "2i", 0.255, 0.9262, 0.1583], ["H", "2i", 0.1027, 0.4682, 0.7316], ["H", "2i", 0.1087, 0.4345, 0.4471], ["H", "2i", 0.1843, 0.2326, 0.8195], ["H", "2i", 0.2865, 0.9455, 0.746], ["H", "2i", 0.2967, 0.8067, 0.9293], ["H", "2i", 0.3707, 0.6972, 0.5408], ["H", "2i", 0.3902, 0.5565, 0.9758], ["H", "2i", 0.3974, 0.5388, 0.2445], ["V", "2i", 0.1766, 0.1463, 0.1219], ["C", "2i", 0.1406, 0.3539, 0.6497], ["C", "2i", 0.1418, 0.3359, 0.4902], ["C", "2i", 0.1844, 0.2245, 0.6978], ["C", "2i", 0.2221, 0.0687, 0.4274], ["C", "2i", 0.228, 0.0758, 0.5853], ["C", "2i", 0.263, 0.9226, 0.3065], ["C", "2i", 0.281, 0.9366, 0.6231], ["C", "2i", 0.3014, 0.7978, 0.0453], ["C", "2i", 0.3144, 0.7862, 0.3457], ["C", "2i", 0.3241, 0.7984, 0.5082], ["C", "2i", 0.3538, 0.6568, 0.0734], ["C", "2i", 0.3587, 0.6486, 0.222], ["O", "2i", 0.1004, 0.0239, 0.914], ["O", "2i", 0.3888, 0.2512, 0.1692], ["F", "2i", 0.0686, 0.3307, 0.1641]], "relaxed_in": "r²SCAN+rVV10", "starting_structure": "a measured one from the Crystallography Open Database"}, "ground_state": {"method": "r²SCAN+rVV10", "program": "dft", "energy_above_hull_meV_per_atom": 202, "band_gap_eV": 2.8, "magnetic_order": "none"}, "notes_on_the_results": {"notes": ["Spin–orbit coupling doesn't change the gap in r²SCAN on this structure, and so is taken not to change HSE06's."]}, "run_times": {"this_property": ["HSE06 single point with band energies (52 atoms, 3×3×3 k-mesh, bands at 7 k-points): 42 s on 32 vCPUs (Intel Xeon).", "r²SCAN single point, 2 runs (52 atoms): 6 s (3×3×3 k-mesh) and 32 s (80 k-points) on 16 vCPUs.", "r²SCAN single point with band energies, 2 runs (52 atoms, 3×3×3 k-mesh): 14 s (bands at 14 k-points) and 18 s (bands at 92 k-points) on 16 vCPUs.", "r²SCAN+SOC single point with band energies (52 atoms, 3×3×3 k-mesh, with a search for the band edges over many further k-points): 23 s on 16 vCPUs (AMD EPYC).", "Together these used 47 vCPU-minutes.", "Of these, the runs added for a study of the band edges with spin–orbit coupling (methods run: r²SCAN, r²SCAN+SOC) used 25 vCPU-minutes.", "A calculation may also rest on runs that weren't added for it."]}}